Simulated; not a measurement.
{"formula": "Li2La2Rh4B", "space_group": "I4/mmm", "property": "optical response and colour of a metal", "method": {"name": "r²SCAN", "program": "dft", "known_error": "In our tests on 21 metals, its reflectance near 633 nm missed the measured one by 4 percentage points in the median, but by 19 to 28 in copper, TiN and AuAl₂, and in an earlier test by 38 in VN."}, "notes": ["The spectrum is that of independent particles, without local fields or spin–orbit coupling. The free electrons' damping isn't calculated, but taken as 0.1 eV. The transitions between bands are smeared by 0.1 eV, and their lifetimes, which would smooth peaks and dips, are left out.", "A reflectance is a flat surface's at normal incidence, and the colour is that of its mirror reflection in daylight. They and ε are means over polarisations. The film is free-standing and has that mean ε, and the sunlight is AM1.5G. The sphere is far smaller than the wavelength, and a value for a range is a mean over photon energy.", "r²SCAN misplaces the f levels of La, so the transitions from or to them are unreliable.", "The lowest plasmon is taken as the first energy at which ε₁ rises through zero with an ε₂ under 2, or under 5 if that zero is sharp. The strongest peak of energy loss can lie far higher. Over 8 eV ε₁ often grazes zero, so the plasmon can be many eV wide, and another zero could have counted. Its energy hasn't been tested against measurement."], "structure": {"cell": {"a": 6.077, "c": 8.065}, "sites": [["Li", "4e", 0, 0, 0.2978], ["La", "4d", 0, 0.5, 0.25], ["Rh", "8h", 0.2421, 0.2421, 0], ["B", "2a", 0, 0, 0]], "relaxed_in": "r²SCAN", "starting_structure": "a calculated one from the Alexandria database"}, "values": {"unscreened_plasma_energy_of_free_electrons_eV": 3.97, "least_unscreened_plasma_energy_over_polarisations_eV": 3.44, "polarisation_of_plasmon_and_onset": "across c", "lowest_plasmon_eV": 11.18, "interband_onset_eV": null, "reflectance_percent": {"450 nm": 53, "550 nm": 50, "633 nm": 49, "650 nm": 49}, "permittivity_at_633_nm": {"ε1": 6.3, "ε2": 20}, "interband_ε2": {"0.5 eV": 15, "0.75 eV": 19, "1 eV": 29, "1.25 eV": 26, "1.5 eV": 18, "2 eV": 19, "3 eV": 15, "5 eV": 8.5}, "colour_CIELAB": {"L*": 76, "a*": 1, "b*": -3, "C*": 3}, "sunlight_absorbed_by_an_opaque_piece_percent": 48, "daylight_through_a_10_nm_film_percent": 23, "width_of_hyperbolic_range_eV": 0.0, "absorption_of_a_small_sphere_in_water_um2_per_um3": {"400 to 700 nm": 12, "700 to 1350 nm": 5.3}, "mean_interband_ε2_from_800_to_2500_nm": 22}, "ground_state": {"method": "r²SCAN", "program": "dft", "energy_above_hull_meV_per_atom": 0, "magnetic_order": "none"}, "notes_on_the_results": {"notes": ["The free electrons' plasma energy is 3.97 eV (4.2 across c and 3.4 along c). The plasmon is given for light polarised across c, where the crystal conducts best. That polarisation's ε₁ first rises through zero at 0.68 eV, but with an ε₂ of 21 that is too damped to count as a plasmon. The lowest zero that is sharp, or has little loss, is the plasmon at 11.18 eV.", "Up to 8 eV, the mean ε₂ of the transitions between bands has a local peak of 29 at 1.0 eV. For light polarised across c, the ε₂ of the transitions between bands is already over 1 at 0.3 eV, the lowest energy that is looked at, so no onset is given. A clear window, in which it stays under 1 just above the plasmon, is looked for only where the plasmon lies under 5 eV.", "At 633 nm, depending on the polarisation, it reflects 52% across c and 44% along c, a contrast of 9 points by the unrounded values.", "The absorption of a small sphere of it in water has no strong, clear peak between 0.5 and 5 eV, but rises to 63 μm² per μm³ by 5 eV. The sphere's plasmon needs ε₁ near −3.5 and a small ε₂.", "From 2.56 eV to 3.33 eV, ε₁ is negative for one polarisation and positive for another, and that is the widest of several such stretches. But to count as hyperbolic it has to be larger in size than ε₂ in both, and no such range is 0.05 eV wide. Within that stretch it comes nearest at 2.96 eV, where ε is −3.5 + 15i across c and 5.2 + 17i along c."]}, "run_times": {"this_property": ["r²SCAN single point with independent-particle optics (9 atoms, 384 k-points, 192-point k-mesh for the optics, 140 bands, k·p interpolation between the k-points): 2.4 min on 4 vCPUs (Intel Xeon)."]}}